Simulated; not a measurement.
{"formula": "Ba6TeSe2S3", "space_group": "C2/m", "property": "surface energy and band edges", "of": {"face": "(1 1 -2)", "termination": "Ba, with Ba4TeSe2S3 at 0.11 Å beneath it as cut"}, "method": {"name": "r²SCAN+rVV10 on a slab, with HSE06 for the band edges that are marked so", "program": "dft", "known_error": "In our tests on ten faces, ionisation energies were on average 0.4 eV off in HSE06 and 0.8 in r²SCAN, and up to 1.1 and 1.7 too low (MgO), and seven faces' affinities 0.3 and 0.4 eV off on average, and up to 0.9 and 1.2; the surface energy is untested."}, "notes": ["The cut breaks 4.6 Ba–S (3.18 to 3.27 Å), 3.1 Ba–Se (3.31 to 3.32 Å) and 1.5 Ba–Te (3.40 Å) bonds per nm², for the two new faces together.", "The slab is bare and stoichiometric. A learned potential (PET-OMat) chose its cut and starting positions, from which r²SCAN+rVV10 relaxed it, with its middle held. A reconstruction may have been missed.", "The remaining notes are on the crystal's structure and ground state.", "The gap in r²SCAN+rVV10 is typically 20 to 30% too narrow, by our tests.", "With spin–orbit coupling a gap in r²SCAN+rVV10 is usually too narrow, so it needn't be nearer the real one than the gap without."], "values": {"surface_energy_J_per_m2": 0.43, "ionisation_energy_eV": 4.39, "electron_affinity_eV": 2.35, "ionisation_energy_hse06_eV": 4.63, "electron_affinity_hse06_eV": 2.11, "gap_at_face_eV": 2.04, "tensile_surface_stress_averaged_over_directions_N_per_m": 0.7, "outer_atoms_move_out_from_slab_middle_A": {"Ba": 0.01}}, "structure": {"cell": {"a": 20.253, "b": 4.64, "c": 9.302, "beta": 103.38}, "sites": [["Ba", "4i", 0.1656, 0, 0.5872], ["Ba", "4i", 0.1725, 0, 0.0817], ["Ba", "4i", 0.4982, 0, 0.266], ["Te", "2a", 0, 0, 0], ["Se", "4i", 0.3328, 0, 0.6653], ["S", "2c", 0, 0, 0.5], ["S", "4i", 0.3337, 0, 0.1686]], "relaxed_in": "r²SCAN+rVV10", "starting_structure": "a calculated one from the Alexandria database", "slab": {"atoms": 72, "thickness_A": 19.7, "surface_cell": {"a": 10.39, "b": 13.14, "gamma": 71.5}}}, "ground_state": {"method": "r²SCAN+rVV10", "program": "dft", "energy_above_hull_meV_per_atom": 21, "magnetic_order": "none"}, "notes_on_the_results": {"notes": ["The values leave out spin–orbit coupling, which takes the crystal's gap from 2.04 to 1.90 eV, and can move both band edges."]}, "run_times": {"this_property": ["The learned potential PET-OMat, first guess at the structure, which DFT may not use (12 atoms): 6 s on 4 vCPUs (Intel Xeon).", "The learned potential PET-OMat, screening and relaxations of candidate slabs, 3 runs (at most 128 atoms): from 29 s (1 face) to 5.6 min (17 faces) on 16 vCPUs (AMD EPYC), summing to 6.8 min.", "r²SCAN+rVV10 single point, 13 runs: from 10 s (12 atoms, 44 k-points) to 3.4 min (96 atoms, 4 k-points, cell with vacuum) on 16 vCPUs (Intel Xeon), summing to 13 min.", "r²SCAN+rVV10 single point, 4 runs: from 22 s (12 atoms, 45 k-points) to 53 s (24 atoms, 6 k-points, cell with vacuum) on 4 vCPUs (Intel Xeon), summing to 2.3 min.", "r²SCAN+rVV10 relaxation in a fixed cell, 8 runs (cell with vacuum): from 35 s (36 atoms, 8 k-points, 2 steps) to 3.2 min (96 atoms, 4 k-points, 5 steps) on 16 vCPUs (Intel Xeon), summing to 10 min.", "r²SCAN+rVV10 single point with band energies, 4 runs (cell with vacuum): from 68 s (36 atoms, 15 k-points, bands at 18 k-points) to 10 min (96 atoms, 4 k-points, bands at 14 k-points) on 16 vCPUs (Intel Xeon), summing to 16 min.", "r²SCAN+rVV10 single point with band energies, 2 runs (12 atoms, bands at 1 k-point): 14 s (30 k-points) and 16 s (25 k-points) on 4 vCPUs (Intel Xeon).", "HSE06 single point with band energies (12 atoms, 30 k-points, bands at 2 k-points): 21 s on 16 vCPUs (Intel Xeon).", "HSE06 single point, 4 runs (cell with vacuum): from 60 s (24 atoms, 6 k-points) to 2.0 min (48 atoms, 2 k-points) on 16 vCPUs (Intel Xeon), summing to 5.2 min.", "Together these used 14 vCPU-hours.", "These runs were for 4 cuts of its faces together."]}}